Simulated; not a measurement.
{"formula": "Ba2FeHfO6", "space_group": "Fm-3m", "property": "magnetic ground state among collinear orders", "method": {"name": "r²SCAN+U (U = 2.5 eV on Fe)", "program": "dft", "known_error": "On oxides and halides with a U in our tests, it told rightly whether a magnet has a net moment or is an antiferromagnet in 158 of 184, missed measured ordered moments by 0.3 μB on average, and gave an order to 10 of 11 that really have none. Its competing phases and elements may have used any of our builds. Put on one zero, their energies agreed within 0.13 meV per atom in nine of ten, but about one magnetic run in fifty ended in another state."}, "notes": ["The moments are spins alone, and a site's is that within a sphere whose radius is about 0.4 of its atom's shortest bond.", "The values with spin–orbit coupling rest on a further run, with no atom moved and the spins started along c. All the others leave it out."], "caution": "Some of these results are doubtful; see the notes after them.", "structure": {"cell": {"a": 8.134}, "sites": [["Ba", "8c", 0.25, 0.25, 0.25], ["Fe", "4a", 0, 0, 0], ["Hf", "4b", 0.5, 0.5, 0.5], ["O", "24e", 0.2446, 0, 0]], "relaxed_in": "r²SCAN+U (U = 2.5 eV on Fe)", "starting_structure": "a calculated one from the Alexandria database"}, "values": {"magnetic_order": "antiferromagnetic", "kind_of_order_is_decided_in_this_method": true, "net_moment_μB_per_formula_unit": 0.0, "site_moments_μB": {"Fe": [3.67, -3.67]}, "with_spin_orbit": {"sizes_of_spin_moments_μB": {"Fe": 3.67}}, "without_it_on_the_same_k_points": {"sizes_of_spin_moments_μB": {"Fe": 3.67}}, "list_of_orders": [{"order": "the ground state's order (spins opposed in 2/3 of the Fe–Fe pairs at 5.75 Å)", "energy_meV_per_magnetic_atom": -1.7}, {"order": "parallel spins", "energy_meV_per_magnetic_atom": 0}, {"order": "spins opposed in 1/4 of the Fe–Fe pairs at 5.75 Å", "energy_meV_per_magnetic_atom": 54}, {"order": "spins opposed in half of the Fe–Fe pairs at 5.75 Å", "energy_meV_per_magnetic_atom": 219}]}, "ground_state": {"method": "r²SCAN+U", "program": "dft", "energy_above_hull_meV_per_atom": 55}, "notes_on_the_results": {"notes": ["By their coarse meshes of k-points, the list's energies can be several meV off.", "Spins are opposed in 2/3 of the Fe–Fe pairs at 5.75 Å and in none at 8.13 Å. The spins form alternating (100) layers, 4.1 Å apart.", "This is the lowest state found from five collinear starts. The list's distances and energies, per Fe, are from rougher runs with fewer k-points, on the structure relaxed from parallel spins. With the full k-points, and relaxed only where that promised a gain, this state lies 9.5 meV per Fe below parallel spins. Relaxing this order promised next to no gain, so its structure is the one to which the parallel start relaxed. The list leaves out the state without moments, which lies at +2543.", "The Fe ions lie on a symmetry axis and, by a rough count from the net moment, may have their d level partly filled, and no run started from a Jahn–Teller distortion that alternates from ion to ion. So r²SCAN+U could have missed a gap that needs such a distortion, or an order of the orbitals or charges.", "The electrons with a U may settle in several states, and this is the lowest that a search found in this cell.", "The crystal comes out as a metal with its U, which suits insulators: a U favours moments, and an order of charges or orbitals that would open a gap can be missed."]}}